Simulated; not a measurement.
{"formula": "Al2VF9", "space_group": "P-3m1", "property": "band gap and magnetic moments under pressure", "method": {"name": "r²SCAN+U (U = 1 eV on V), from cells of slightly less and more volume with the shape and atoms relaxed, at 0 K", "program": "dft", "known_error": "In our tests of r²SCAN on nine mostly stiff crystals without moments, the gap's dE/d ln V was on average 1.0 eV from the measured one and its dE/dP 7 meV per GPa, though a soft crystal's error per GPa can be many times that, and those tests say nothing of a magnet's slopes."}, "notes": ["The remaining notes are on the crystal's structure and ground state.", "In our tests on five chlorides and bromides, the gap in r²SCAN with a U was up to 1.5 eV too narrow. We have tested no fluoride, whose gap may be several eV too narrow.", "r²SCAN+U can choose the wrong magnetic order, or give one to a crystal that really has none."], "caution": "Some of these results are doubtful; see the notes after them.", "structure": {"cell": {"a": 5.207, "c": 6.418}, "sites": [["Al", "2d", "1/3", "2/3", 0.3427], ["V", "1a", 0, 0, 0], ["F", "3f", 0.5, 0, 0.5], ["F", "6i", 0.1723, 0.8277, 0.178]], "relaxed_in": "r²SCAN+U (U = 1 eV on V)", "starting_structure": "a calculated one, made by putting other elements into a structure from the Materials Project or the Crystallography Open Database and relaxing it with the learned potential PET-OMat"}, "values": {"gap_slope_with_pressure_meV_per_GPa": -6.4, "gap_slope_with_log_volume_eV": 0.82, "least_direct_gap_slope_with_log_volume_eV": 0.58, "log_moment_slope_with_log_volume": 0.04, "hydrostatic_bulk_modulus_GPa": 128}, "ground_state": {"method": "r²SCAN+U", "program": "dft", "energy_above_hull_meV_per_atom": 22, "band_gap_eV": 1.78, "magnetic_order": "ferromagnetic", "kind_of_order_is_decided_in_this_method": false}, "notes_on_the_results": {"notes": ["With 2% less and more volume (steps of 0.02 in ln V), and the shape and atoms relaxed, in the same magnetic order, the pressure changes by +2.67 and −2.46 GPa, which is a bulk modulus of 128 GPa. Each 1% of volume changes a by 0.34% and c by 0.31%.", "The r²SCAN+U gap changes by −17 meV when squeezed and by +16 meV when stretched, so dE/d ln V is 0.82 eV and dE/dP is −6.4 meV per GPa.", "The least direct gap changes by −12 meV when squeezed and by +11 meV when stretched, so its dE/d ln V is 0.58 eV and its dE/dP is −4.5 meV per GPa.", "The integral of the spin density's size, which is 0.17 μB per atom, changes by −0.08% when squeezed and by +0.08% when stretched, so d ln m/d ln V is 0.04. The net moment doesn't change.", "A slope of under 1 eV in the volume is within the method's error, so even its sign is unsure.", "The remaining notes are on the crystal's structure and ground state.", "The magnetic order is undecided, since the lowest states are too close to rank with confidence.", "The gap depends on the order: in r²SCAN+U and on the same k-points, another state, with opposed spins and no net moment, has a gap that is 0.10 eV wider."]}, "run_times": {"this_property": ["r²SCAN+U relaxation in a fixed cell, 7 runs (12 atoms, 240 k-points, spin-polarised): from 13 s (1 step) to 25 s (4 steps) on 16 vCPUs (AMD EPYC), summing to 2.3 min.", "r²SCAN+U single point with band energies, 3 runs (12 atoms, 240 k-points, bands at 73 k-points, spin-polarised): 13 to 15 s each on 16 vCPUs (AMD EPYC), summing to 42 s.", "Together these used 47 vCPU-minutes."]}}